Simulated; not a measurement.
{"formula": "ScNb5Ru6", "space_group": "P2/m", "property": "optical response and colour of a metal", "method": {"name": "r²SCAN", "program": "dft", "known_error": "In our tests on 21 metals, its reflectance near 633 nm missed the measured one by 4 percentage points in the median, but by 19 to 28 in copper, TiN and AuAl₂, and in an earlier test by 38 in VN."}, "notes": ["The spectrum is that of independent particles, without local fields or spin–orbit coupling. The free electrons' damping isn't calculated, but taken as 0.1 eV. The transitions between bands are smeared by 0.1 eV, and their lifetimes, which would smooth peaks and dips, are left out.", "A reflectance is a flat surface's at normal incidence, and the colour is that of its mirror reflection in daylight. They and ε are means over polarisations. The film is free-standing and has that mean ε, and the sunlight is AM1.5G. The sphere is far smaller than the wavelength, and a value for a range is a mean over photon energy. The dip is the lowest clear local minimum from 390 to 750 nm, and its place is only rough.", "The lowest plasmon is taken as the first energy at which ε₁ rises through zero with an ε₂ under 2, or under 5 if that zero is sharp. The strongest peak of energy loss can lie far higher. Over 8 eV ε₁ often grazes zero, so the plasmon can be many eV wide, and another zero could have counted. Its energy hasn't been tested against measurement."], "structure": {"cell": {"a": 4.483, "b": 6.187, "c": 7.08, "beta": 105.15}, "sites": [["Sc", "1a", 0, 0, 0], ["Nb", "1b", 0, 0.5, 0], ["Nb", "2m", 0.3511, 0, 0.6605], ["Nb", "2n", 0.3486, 0.5, 0.6567], ["Ru", "2j", 0.5, 0.2537, 0], ["Ru", "4o", 0.1363, 0.251, 0.3201]], "relaxed_in": "r²SCAN", "starting_structure": "a calculated one from the Alexandria database"}, "values": {"unscreened_plasma_energy_of_free_electrons_eV": 4.54, "least_unscreened_plasma_energy_over_polarisations_eV": 3.86, "polarisation_of_plasmon_and_onset": "in the direction in which the crystal conducts best", "lowest_plasmon_eV": 10.78, "interband_onset_eV": null, "reflectance_percent": {"450 nm": 59, "550 nm": 58, "633 nm": 55, "650 nm": 55}, "permittivity_at_633_nm": {"ε1": 9.5, "ε2": 28}, "dip_in_reflectance": {"wavelength_nm": 630, "reflectance_percent": 55}, "interband_ε2": {"0.5 eV": 54, "0.75 eV": 42, "1 eV": 43, "1.25 eV": 35, "1.5 eV": 31, "2 eV": 28, "3 eV": 29, "5 eV": 16}, "colour_CIELAB": {"L*": 80, "a*": -2, "b*": -2, "C*": 2}, "sunlight_absorbed_by_an_opaque_piece_percent": 39, "daylight_through_a_10_nm_film_percent": 13, "width_of_hyperbolic_range_eV": 0.0, "absorption_of_a_small_sphere_in_water_um2_per_um3": {"400 to 700 nm": 7.9, "700 to 1350 nm": 4.0}, "mean_interband_ε2_from_800_to_2500_nm": 40}, "ground_state": {"method": "r²SCAN", "program": "dft", "energy_above_hull_meV_per_atom": 51, "magnetic_order": "none"}, "notes_on_the_results": {"notes": ["The free electrons' plasma energy is 4.54 eV (5.1 nearly perpendicular to the bc plane, 4.6 along b and 3.9 at 6° from c). The plasmon is given for light polarised in the direction in which the crystal conducts best. That polarisation's ε₁ first rises through zero at 1.33 eV, but with an ε₂ of 29 that is too damped to count as a plasmon. The lowest zero that is sharp, or has little loss, is the plasmon at 10.78 eV.", "For light polarised in the direction in which the crystal conducts best, the ε₂ of the transitions between bands is already over 1 at 0.3 eV, the lowest energy that is looked at, so no onset is given. A clear window, in which it stays under 1 just above the plasmon, is looked for only where the plasmon lies under 5 eV.", "At 633 nm, depending on the polarisation, the reflectance runs from 51 to 57%, a contrast of 6 points.", "The absorption of a small sphere of it in water has no strong, clear peak between 0.5 and 5 eV, but rises to 32 μm² per μm³ by 5 eV. The sphere's plasmon needs ε₁ near −3.5 and a small ε₂.", "From 0.69 eV to 1.38 eV, ε₁ is negative for one polarisation and positive for another, and that is the widest of several such stretches. But to count as hyperbolic it has to be larger in size than ε₂ in both, and no such range is 0.05 eV wide. Within that stretch it comes nearest at 0.88 eV, where ε is −15 + 42i nearly perpendicular to the bc plane and 16 + 46i at 5° from c."]}, "run_times": {"this_property": ["r²SCAN single point with independent-particle optics (12 atoms, 300 k-points, 75-point k-mesh for the optics, 206 bands, k·p interpolation between the k-points): 53 s on 16 vCPUs (AMD EPYC)."]}}